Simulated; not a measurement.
{"formula": "Na5NiO2(CO3)", "space_group": "Pmm2", "property": "magnetocrystalline anisotropy and orbital moments", "method": {"name": "r²SCAN with spin–orbit coupling, by second variation with a local stand-in for r²SCAN's exchange–correlation kernel in the spins' response", "program": "dft", "known_error": "Our tests hardly cover such a crystal, and so don't give its error."}, "notes": ["Orbital moments are means over a site's atoms, within atomic spheres, in second variation, and positive where parallel to the atom's spin.", "The finest k-mesh has 256 points, with 193 empty bands and a smearing of 0.05 eV.", "The anisotropy is for 0 K, and includes the dipolar energy. We haven't tested the orbital moments against measurements.", "An element's sites are numbered as they come in the structure.", "The remaining notes are on the crystal's structure and ground state.", "In our tests on oxides, the gap in r²SCAN with a U missed measured ones by 0.5 eV on average, and was about as often too wide as too narrow.", "r²SCAN+U can choose the wrong magnetic order, or give one to a crystal that really has none."], "caution": "Some of these results are doubtful; see the notes after them.", "structure": {"cell": {"a": 4.409, "b": 8.365, "c": 4.799}, "sites": [["Na", "1a", 0, 0, 0], ["Na", "2g", 0, 0.2795, 0.4579], ["Na", "2h", 0.5, 0.2538, 0.9654], ["Ni", "1b", 0, 0.5, 0.9557], ["C", "1c", 0.5, 0, 0.5344], ["O", "1c", 0.5, 0, 0.8028], ["O", "2g", 0, 0.288, 0.9553], ["O", "2h", 0.5, 0.1348, 0.4029]], "relaxed_in": "r²SCAN+U (U = 2.4 eV on Ni)", "starting_structure": "a calculated one from the Materials Project"}, "values": {"anisotropy_constant_MJ_per_m3": 0.22, "anisotropy_energy_meV_per_magnetic_atom": 0.24, "easy_axis": "a", "hard_axis": "b", "direction_is_clear_of_the_known_error": null, "orbital_moments_μB": {"spins along a": {"Ni": 0.046}, "spins along c": {"Ni": 0.059}}}, "ground_state": {"method": "r²SCAN+U", "program": "dft", "energy_above_hull_meV_per_atom": 53, "magnetic_order": "antiferromagnetic"}, "notes_on_the_results": {"notes": ["In the calculated order, spins are opposed in all of the Ni–Ni pairs at 4.41 Å and in all at 4.80 Å. The real crystal's pattern can be another.", "These values may be far off, even in sign, since it is an insulator whose Ni has 4 of one spin's d orbitals, and 3 of the other's, over 80% full.", "Spin–orbit coupling is added to the collinear state by second variation. In r²SCAN the spin moments within atomic spheres are Ni ±0.84, O2 ±0.10 μB. This calculation leaves out the U, so its moments and gap differ from the ground state's. Without spin–orbit coupling, and on a rough k-mesh, the gap is about 1.1 eV.", "The easiest direction comes out as a. Spins along c cost 0.238 meV per magnetic atom more, and along b, the hardest, 0.430. The barrier between the first two is K = 0.216 MJ/m³. In our tests on insulators semilocal functionals have missed by as much as this K, so which direction is easiest is in some doubt.", "In meV per magnetic atom, the energy along c less that along a is made of +0.239 from spin–orbit coupling in second variation and −0.001 from the dipolar fields of every atom's moment, an anion's too (without a sample's shape). Half the change in each element's spin–orbit energy is Na +0.001, Ni +0.233, C +0.000, O +0.006. That splits what two elements cause together equally between them, and would add up to the first part if second order were exact.", "The DFT code's own check of how the spins respond is poor here, so second variation may be far off a self-consistent result.", "The remaining notes are on the crystal's structure and ground state.", "The lowest calculated mixture of competing phases rests on the fitted energy of Ni, with which that metal's compounds are usually off by 0.1 eV for each of its atoms, and seldom by over 0.3. Alloys and other metal-rich compounds of Ni are left out in r²SCAN+U, and one of them might lower the mixture."]}, "run_times": {"this_property": ["r²SCAN single point with force-theorem magnetic anisotropy, 2 runs (24 atoms, 32 k-points, spin-polarised): 63 s and 98 s (256-point k-mesh for the non-self-consistent bands) on 16 vCPUs.", "pymatgen, Ewald sums of magnetic dipoles: 2 s on 4 vCPUs (AMD EPYC).", "Together these used 43 vCPU-minutes."]}}